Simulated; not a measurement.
{"formula": "BaNd2Ti3O10", "space_group": "Cmcm", "property": "refractive index and optical absorption", "method": {"name": "r²SCAN by independent particles, moved to HSE06's gap, without excitons, local fields, phonons or spin–orbit coupling", "program": "our DFT code", "known_error": "We have no test with 4f electrons held in the core, and in our tests on 54 other crystals with direct gaps over 1.2 eV, it missed the refractive index measured below the gap by 3% on average."}, "notes": ["The 4f electrons of Nd are held in the core, so every transition from or to them is missing, and the real crystal can absorb light below these onsets.", "The onsets share the error of HSE06's gap. In our tests on 25 oxides of early transition metals to which it gave 2 to 4 eV, HSE06 missed the measured gap, mostly an edge of absorption, by 0.4 eV on average, and was usually too wide.", "Coordinates of k are in the reciprocal axes of the conventional cell.", "The remaining notes are on the crystal's structure and ground state.", "A real form can lie above another if it is made at high pressure or temperature. DFT can also misrank two forms, as r²SCAN puts rutile above anatase, and hcp Co above bcc.", "Nd is calculated as trivalent, with its 4f electrons held in the core, so their moment and levels are left out. Its PAW file is pslibrary's, regenerated with an added f projector that was set by agreement with VASP.", "The gap in r²SCAN is usually too narrow, but the 4f levels that are left out, above all Pr's and Tb's, can really lie inside a wide gap, and make the real one narrower still."], "caution": "The crystal's structure or ground state is in some doubt; see the notes after the results.", "values": {"refractive_index_at_long_wavelengths": 2.15, "electronic_permittivity": 4.6, "refractive_index_at_589_nm": 2.21, "refractive_index_at_589_nm_by_polarisation": {"along a": 2.19, "along b": 2.22, "along c": 2.21}, "birefringence_at_long_wavelengths": 0.034, "birefringence_at_589_nm": 0.033, "abbe_number": 26, "onset_of_direct_absorption_at_1_per_μm_eV": 4.21, "onset_above_band_gap_eV": 0.68, "onset_of_direct_absorption_at_10_per_μm_eV": 4.88, "direct_absorption_at_589_nm_per_μm": 0, "efficiency_of_an_ideal_solar_cell_0.5_μm_thick_by_direct_absorption_percent": 0.1}, "structure": {"cell": {"a": 3.897, "b": 28.194, "c": 7.634}, "sites": [["Ba", "4c", 0, 0.2575, 0.25], ["Nd", "4c", 0, 0.4272, 0.25], ["Nd", "4c", 0, 0.5802, 0.25], ["Ti", "4a", 0, 0, 0], ["Ti", "8f", 0, 0.1463, 0.5052], ["O", "4b", 0, 0.5, 0], ["O", "4c", 0, 0.1464, 0.25], ["O", "4c", 0, 0.877, 0.25], ["O", "4c", 0, 0.9836, 0.25], ["O", "8f", 0, 0.0667, 0.0515], ["O", "8f", 0, 0.2074, 0.546], ["O", "8f", 0, 0.3688, 0.0076]], "relaxed_in": "r²SCAN", "starting_structure": "a calculated one from the Materials Project"}, "ground_state": {"method": "r²SCAN", "program": "our DFT code", "energy_above_hull_meV_per_atom": 9, "magnetic_order_without_4f_moments": "none"}, "notes_on_the_results": {"notes": ["Every transition is moved up by 1.09 eV, which makes the least direct gap 3.66 eV, as in HSE06. The band gap in HSE06 is 3.53 eV, and without phonons nothing is absorbed between the two.", "The transition across r²SCAN's least direct gap, at the zone-boundary point k = (0, 1, 0), is weak: its Kane energy 2|p|²/m is 0.04 eV, as a mean over polarisations (0.11 along a, 0.00 along b and 0.00 along c). The first transition at that point whose mean Kane energy is 1 eV or more lies 0.91 eV higher.", "Direct absorption that is under 1 per μm, but can still matter in a thick piece, begins at the least direct gap of 3.66 eV.", "Some polarisation reaches 1 per μm at 4.15 eV, and at 4.91 eV all of them do, a spread of 0.75 eV. By axis, it is first reached at 4.15 eV along a, 4.91 eV along b and 4.20 eV along c. In between, the strongest absorption falls back to 1.9 per μm, at 4.39 eV.", "Up to 11 eV, the mean ε₂, smoothed by 0.1 eV, has peaks of 5.8 at 6.2 eV and 5.8 at 8.8 eV.", "The remaining notes are on the crystal's structure and ground state.", "Another structure of this formula, one from the Materials Project in space group P2_1/m, lies 9 meV per atom below the crystal."]}, "run_times": {"this_property": ["Our DFT code, HSE06 single point with band energies (32 atoms, 36 k-points, bands at 4 k-points): 6.8 min on 16 vCPUs (AMD EPYC).", "Our DFT code, r²SCAN single point with independent-particle optics (32 atoms, 60 k-points, 30-point k-mesh for the optics, 280 bands, k·p interpolation between the k-points): 3.5 min on 4 vCPUs (AMD EPYC).", "Our DFT code, r²SCAN single point with independent-particle optics (32 atoms, 60 k-points, 1 k-point for the optics, 109 empty bands): 72 s on 4 vCPUs (AMD EPYC).", "Together these used 2.1 vCPU-hours."]}}